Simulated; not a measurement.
{"formula": "BiSCl", "space_group": "Pnma", "property": "the gap and the moments in a hybrid functional", "method": {"name": "a hybrid functional, starting from the crystal as relaxed in r²SCAN+rVV10", "program": "dft", "settings": {"hybrid": "B3LYP"}, "run_in": "B3LYP", "as_run": ["The DFT code calculated the crystal as relaxed in r²SCAN+rVV10, with no atom moved, in B3LYP, which has 20% exact exchange at every range, with parameters fitted to molecules."], "in_general": "Bands and any moments are made self-consistent in the hybrid from the ground state's magnetic order, with atoms held and without spin–orbit coupling. The less a crystal screens, the more exact exchange it needs. In our tests against 125 nonmagnetic solids' measured gaps, HSE06 was mostly nearer where PBE0 gave under 5 eV, which averaged 0.5 too wide. PBE0 was nearer above. Beyond 6.5 eV both fell short. The DFT code gives the levels and the moments, and our own scripts find the band edges among them.", "caveats": ["Spin–orbit coupling, which is left out, may narrow this gap. In our tests on 266 insulators with bismuth, pooled over methods from PBE and r²SCAN to hybrids and G₀W₀, it took 0.45 eV off the gap in the median, and up to 1.7."]}, "notes": ["The DFT code calculated the crystal as relaxed in r²SCAN+rVV10, with no atom moved, in B3LYP, which has 20% exact exchange at every range, with parameters fitted to molecules."], "values": {"band_gap_by_B3LYP_in_eV": 2.98}, "structure": {"cell": {"a": 7.815, "b": 3.99, "c": 9.898}, "sites": [["Bi", "4c", 0.1394, 0.25, 0.1342], ["S", "4c", 0.3225, 0.25, 0.451], ["Cl", "4c", 0.0175, 0.25, 0.6909]], "relaxed_in": "r²SCAN+rVV10", "starting_structure": "a measured one from the Crystallography Open Database"}, "notes_on_the_results": {"notes": ["Band gap (B3LYP): 2.98 eV, indirect, from a point near k = (0, 0.19, 0) to Γ. The least direct gap is 3.06 eV, at Γ. Spin–orbit coupling, which is left out, may narrow this gap. In our tests on 266 insulators with bismuth, pooled over methods from PBE and r²SCAN to hybrids and G₀W₀, it took 0.45 eV off the gap in the median, and up to 1.7. r²SCAN+rVV10's own gap is 2.13 eV, and its least direct gap is 2.22 eV. Here k is in the reciprocal axes of the conventional cell."]}, "run_times": {"this_calculation": ["B3LYP single point with band energies (12 atoms, 32 k-points, bands at 2 k-points): 21 s on 16 vCPUs (AMD EPYC)."]}}